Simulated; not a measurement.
{"formula": "Y3Al5O12", "space_group": "Ia-3d", "property": "point defect", "of": {"defect": "Ni on Y's site"}, "method": {"name": "r²SCAN supercell at one k-point, searched from several starting structures in PBEsol, corrected for its size, and set against HSE06's band edges", "program": "VASP 6.6.1, with our DFT code for the band edges and the permittivity, and pydefect 0.10.1 for the correction", "known_error": "Twenty-nine levels of Ti to Cu, nearly all in tetrahedral semiconductors, were 0.2 eV from measured ones on average, but both in gaps of over 3.5 eV were 0.8 too high; formation energies were 0.5 eV off for Schottky and Frenkel pairs, nearly all in halides, and a like calculation of neutral oxygen vacancies was 0.8 eV off."}, "notes": ["Only the nearest neighbours are listed, so longer bonds may be left out.", "The remaining notes are on the crystal's structure and ground state.", "The gap in r²SCAN is typically 20 to 30% too narrow, by our tests."], "caution": "Some of these results are doubtful; see the notes after them.", "values": {"stable_charges": null, "transition_levels": null, "formation_energy_with_fermi_level_at_valence_band_top_eV": null, "formation_energy_with_fermi_level_in_mid_gap_eV": null}, "structure": {"cell": {"a": 12.01}, "sites": [["Y", "24c", 0.125, 0, 0.25], ["Al", "16a", 0, 0, 0], ["Al", "24d", 0.375, 0, 0.25], ["O", "96h", 0.0307, 0.0504, 0.6489]], "relaxed_in": "r²SCAN", "starting_structure": "a measured one from the Crystallography Open Database"}, "ground_state": {"method": "r²SCAN", "program": "our DFT code", "energy_above_hull_meV_per_atom": 0, "magnetic_order": "none"}, "notes_on_the_results": {"notes": ["Charges from +3 to −3 were calculated, in a supercell of 80 atoms whose images lie 10.4 Å apart. There, at one mean-value k-point, away from Γ, VASP relaxed 50 defect structures with PBEsol, and then, with r²SCAN, the best at each charge that the defect held. A relaxation stops, often at its first step in the second functional, once it is predicted to gain under 4 meV more in the first or 8 meV in the second, and that gain is counted. One that runs out of steps may have up to 50 meV left. The size correction (after Kumagai and Oba) uses a static permittivity of 11.1.", "The band edges are HSE06's, by our DFT code, 6.3 eV apart. Aligned by the mean electrostatic potential, HSE06's valence-band top lies 0.84 eV below r²SCAN's, and its conduction-band bottom 0.31 eV above r²SCAN's, whose gap is 5.11 eV with the supercell's settings. Unless it is said below, a deep level stays put while those edges move, so its depth changes by that edge's shift.", "The defect's levels aren't settled, since at a charge of −3 a run didn't finish or didn't settle.", "The study goes on without counting those runs of the defect, so none of the numbers below is settled. As the Fermi level rises through the gap, the defect's charge goes from +2 to +1, then 0, then −1, then −2. (+2/+1) lies 0.76 eV above the valence-band top and 5.49 eV below the conduction-band bottom. (+1/0) lies 0.90 eV above the valence-band top and 5.36 eV below the conduction-band bottom. (0/−1) lies 2.08 eV above the valence-band top and 4.17 eV below the conduction-band bottom. (−1/−2) lies 4.85 eV above the valence-band top and 1.41 eV below the conduction-band bottom. But one of the defect's orbitals is on the border between those that move with their band edge and those that don't, which leaves its level (+2/+1) unsettled.", "At a charge of −1, with two unpaired electrons and 87% of the atoms' spin on one Ni, it has 8 O at 2.18 to 2.59 Å, where Y had 8 O at 2.31 to 2.44 Å. At a charge of −2, with one unpaired electron and 85% of the atoms' spin on one Ni, it has 4 O at 2.00 to 2.12 Å, where Y had 8 O at 2.31 to 2.44 Å (of which 4 O are now 3.08 to 3.26 Å away), and lies 0.9 Å off the site. At a charge of 0, with three unpaired electrons and 65% of the atoms' spin on one Ni, it has 6 O at 2.11 to 2.26 Å, where Y had 8 O at 2.31 to 2.44 Å (of which 2 O are now 2.93 Å away), and lies 0.4 Å off the site. At a charge of +1, with four unpaired electrons and 50% of the atoms' spin on one Ni, it has 6 O at 2.08 to 2.28 Å, where Y had 8 O at 2.31 to 2.44 Å (of which 2 O are now 2.93 Å away), and lies 0.4 Å off the site. At a charge of +2, with three unpaired electrons and 67% of the atoms' spin on one Ni and two O, it has 5 O at 1.90 to 2.14 Å, where Y had 8 O at 2.31 to 2.44 Å (of which 3 O are now 2.94 to 3.26 Å away), and lies 0.7 Å off the site.", "Formation energy, not settled: 1.50 eV with the Fermi level in mid-gap (0.88 eV at the valence-band top and −3.03 eV at the conduction-band bottom), under the conditions of growth that favour the defect most, with chemical potentials, counted from the elements at 0 K, of −1.23 eV for Ni and −8.34 eV for Y, in equilibrium with O₂ gas at 1000 K and 1 bar, solid NiO from the Materials Project and solid NiAl₂O₄ from OQMD. Where the energy is below zero, the defect would form until it had moved the Fermi level.", "At a charge of 0 the defect can capture an electron from the conduction-band bottom, which frees 4.17 eV. Its luminescence isn't settled, since its levels aren't, so these numbers are only for information. The atoms then move, by 3.3 amu^½ Å in mass-weighted distance, and give 0.49 eV to phonons, so the emission peaks at 3.68 eV. Of that relaxation, 0.40 eV is the correction for the cell's size, mostly for the ions' polarisation beyond it. The motion and its forces are only those within the cell. By the forces that set off that motion, the phonons' mean energy is 135 meV, and so the Huang–Rhys factor is 3.7. That makes the band 0.61 eV wide at half its height in the cold, and 0.61 eV at 300 K. The two states' parabolas cross 6.8 eV up, which is the classical barrier to capture without light. Any error in HSE06's gap passes into these energies.", "At a charge of +1 and −3 at least one starting structure didn't settle, or rearranged the whole cell, and is left out. Where Ni has a partly filled d or f shell, its levels are less sure, since r²SCAN misplaces such a shell."]}, "run_times": {"this_property": ["Our DFT code, r²SCAN single point (80 atoms, 3×3×3 k-mesh): 9 s on 16 vCPUs (AMD EPYC).", "Our DFT code, HSE06 single point with band energies (80 atoms, 2×2×2 k-mesh, bands at 1 k-point): 2.5 min on 32 vCPUs (AMD EPYC).", "Our DFT code, r²SCAN single point with band energies (80 atoms, 3×3×3 k-mesh, bands at 4 k-points): 14 s on 16 vCPUs (AMD EPYC).", "Our DFT code, r²SCAN DFPT Γ-point phonons, permittivity and Born charges with their ground state (80 atoms, 3×3×3 k-mesh, further k-points of its own for the field's response): 4.8 min on 16 vCPUs (AMD EPYC).", "pydefect, finite-size charge corrections, 52 runs: 1 to 3 s each on 4 vCPUs, summing to 1.8 min.", "Its runs, timed or not, include those on the perfect crystal, and any on an element, but not those behind its hull of competing phases."]}}